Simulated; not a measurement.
{"material": "amorphous Si₆₃Sr₃₇ oxide", "family": "silicate glasses and oxynitrides", "design": {"base": "Si", "second": "Sr", "second_percent": 37, "third": null, "third_percent": 0, "fourth": null, "fourth_percent": 0, "nitrogen": 0}, "nominal_atomic_percent": {"O": 61.98, "Si": 23.95, "Sr": 14.07}, "method": "One cell of this glass, which learned potentials quenched from the melt and DFT then relaxed. One cell's values scatter about the glass's. Springs kept the hot anions from pairing. So fast a quench leaves more disorder than a real glass has, and the composition may really crystallise or unmix. VASP then calculated the cells in r²SCAN+rVV10 at one k-point, without spin. A cell counts as relaxed if no force is over 0.15 eV/Å. A learned potential proposes how the ions follow a strain or a field, and directions in which it slides are pinned. That can leave one cell's modulus a fifth too high. The moduli are Voigt's averages, an upper bound. Neighbours are counted within 1.32 times the cation's usual distance to its three nearest anions, and their means are over the cations. The mean bond length averages each kind of bond's median. The formation energy is from the elements' crystals and molecules, whose runs had their own cutoff and k-meshes, with no correction. The electrons' responses are plain r²SCAN's. The spectrum is of independent electrons on a finer mesh, with the empty bands raised by HSE06's shift. Tauc's line is fitted where α is 30,000 to 200,000 per cm, and no gap is given where it ends well below the cells' lowest transitions. The index is at 633 nm, from ε∞ in a finite field, with that spectrum's dispersion.", "check_against_measurements": {"summary": "Against measurements on dense films and bulk glasses of oxides and oxynitrides, this method's mean error, and its root-mean-square error in a change, were: density 1% low and 5% (45 cases); Young's modulus 18% low and 21% (29 cases); index 1% high and 3% (34 cases); dielectric constant κ 3% low and 37% (76 cases); Tauc gap 13% low and 23% (31 cases, and 1 with no value). Over amorphous materials of all sorts, they were 1% high and 2% for 50 bond lengths, and 1% high and 13% for 53 coordination numbers. No formation energy or thermal conductivity was compared.", "properties": {"density": {"bar": "met", "least_change_taken_as_resolved": "12%"}, "Young's modulus": {"bar": "missed, with an error in a change of 21% (23% among films), against a bar of 11% and 64% for predicting no change", "least_change_taken_as_resolved": "26%"}, "refractive index": {"bar": "missed, with an error in a change of 4.1% among films, against a bar of 3.5% and 19% for predicting no change", "least_change_taken_as_resolved": "7%"}, "dielectric constant κ": {"bar": "missed, with an error in a change of 37% (45% among films), against a bar of 15% and 90% for predicting no change", "least_change_taken_as_resolved": "57%"}, "Tauc gap": {"bar": "missed, with an error in a change of 23%, against a bar of 9% and 39% for predicting no change", "least_change_taken_as_resolved": "26%"}, "mean bond length": {"bar": "missed, with an error in a change of 2.7% among films, against a bar of 2% and 22% for predicting no change", "least_change_taken_as_resolved": "4%"}, "mean coordination number": {"bar": "missed, with an error in a change of 13% (15% among films), against a bar of 10% and 69% for predicting no change", "least_change_taken_as_resolved": "17%"}}}, "atoms_in_the_cell": {"O": 62, "Si": 24, "Sr": 14}, "density_g_per_cm3": 3.396, "youngs_modulus_gpa": 67.824, "mean_coordination": 5.263, "mean_bond_length_angstrom": 2.161, "formation_energy_ev_per_atom": -3.148, "static_dielectric_constant": 8.237, "refractive_index": 1.62, "tauc_gap_ev": 6.167, "bulk_modulus_gpa": 54.188, "shear_modulus_gpa": 26.26, "electronic_dielectric_constant": 2.585, "hse06_gap_between_levels_at_gamma_ev": 5.489, "failures": [], "structure_from_the_learned_potential": {"cubic_cell_side_angstrom": 11.279, "positions_angstrom": {"O": [[4.908, 4.981, 2.255], [8.719, 4.381, 7.65], [1.932, 9.776, 5.737], [8.6, 5.602, 5.317], [9.676, 9.273, 2.132], [3.391, 3.797, 6.612], [5.03, 9.989, 10.896], [4.873, 9.853, 3.911], [9.032, 5.624, 10.512], [9.479, 9.019, 8.908], [2.892, 6.685, 2.325], [11.247, 0.035, 6.967], [1.344, 1.645, 2.269], [0.207, 3.892, 0.226], [10.549, 1.386, 4.673], [0.759, 9.241, 9.951], [6.363, 5.145, 6.601], [4.223, 8.77, 6.899], [4.094, 2.32, 8.698], [8.95, 8.801, 6.322], [4.092, 6.859, 11.273], [4.121, 0.208, 1.677], [6.625, 3.229, 1.728], [1.226, 9.642, 3.262], [6.311, 7.788, 10.223], [6.423, 7.679, 4.538], [11.196, 3.897, 2.922], [2.649, 10.988, 10.803], [1.972, 1.754, 7.197], [6.23, 5.317, 0.027], [2.407, 4.07, 2.228], [4.364, 2.439, 4.409], [7.819, 2.364, 10.71], [4.481, 3.344, 0.11], [1.881, 3.776, 8.937], [10.121, 10.671, 10.906], [8.03, 6.937, 7.722], [0.674, 5.314, 6.242], [10.565, 10.123, 4.838], [10.329, 5.968, 1.553], [3.548, 5.02, 4.417], [6.74, 10.147, 8.964], [1.794, 3.006, 4.551], [5.28, 7.855, 2.144], [8.153, 7.376, 1.291], [7.612, 9.698, 0.181], [5.012, 5.787, 9.029], [0.327, 7.748, 5.059], [7.21, 9.428, 2.782], [6.999, 1.695, 7.735], [6.192, 0.174, 5.808], [0.901, 0.64, 9.301], [1.934, 7.573, 7.133], [3.096, 9.003, 1.124], [2.539, 10.082, 8.288], [7.536, 2.352, 5.048], [10.28, 7.891, 11.118], [10.691, 7.16, 7.579], [10.659, 2.364, 7.96], [8.193, 1.143, 1.851], [9.111, 3.591, 1.484], [8.747, 0.343, 6.364]], "Si": [[0.7, 9.328, 4.73], [8.208, 9.017, 1.533], [5.515, 4.153, 0.938], [3.912, 7.615, 1.387], [0.537, 1.296, 7.824], [3.8, 10.431, 0.565], [1.315, 3.06, 2.984], [7.931, 5.505, 6.826], [0.579, 6.85, 6.473], [2.673, 9.039, 7.015], [10.548, 4.302, 1.432], [3.408, 5.19, 2.797], [2.837, 2.974, 7.962], [9.305, 6.634, 0.372], [10.225, 0.217, 5.692], [9.285, 7.994, 7.633], [6.455, 9.393, 10.342], [1.671, 10.525, 9.589], [10.394, 9.274, 10.236], [7.338, 1.261, 6.214], [3.303, 3.448, 5.026], [7.979, 2.495, 1.014], [5.427, 6.437, 10.393], [5.843, 8.697, 3.441]], "Sr": [[2.966, 0.153, 3.807], [6.219, 0.759, 3.272], [8.962, 7.718, 4.216], [10.738, 4.559, 9.104], [10.206, 3.622, 5.643], [4.92, 0.272, 8.004], [2.312, 2.56, 11.102], [8.729, 0.65, 9.197], [6.577, 9.149, 6.536], [0.687, 8.045, 1.613], [4.214, 6.18, 6.895], [10.426, 0.339, 2.29], [6.565, 4.394, 4.276], [6.449, 3.683, 9.012]]}}, "structure_relaxed_by_dft": {"cubic_cell_side_angstrom": 11.225, "positions_angstrom": {"O": [[4.879, 4.983, 2.238], [8.683, 4.348, 7.636], [1.926, 9.733, 5.715], [8.588, 5.573, 5.301], [9.646, 9.206, 2.108], [3.383, 3.791, 6.601], [4.995, 10.003, 10.755], [4.843, 9.775, 3.919], [8.944, 5.539, 10.496], [9.47, 9.002, 8.828], [2.875, 6.692, 2.324], [11.164, 0.003, 6.947], [1.336, 1.631, 2.254], [0.188, 3.858, 0.254], [10.513, 1.367, 4.646], [0.762, 9.191, 9.997], [6.344, 5.096, 6.561], [4.233, 8.781, 6.895], [4.074, 2.314, 8.683], [8.938, 8.728, 6.246], [4.028, 6.818, 11.197], [4.162, 0.22, 1.677], [6.591, 3.218, 1.73], [1.253, 9.573, 3.223], [6.251, 7.756, 10.154], [6.371, 7.567, 4.498], [11.142, 3.893, 2.955], [2.626, 11.0, 10.775], [1.97, 1.721, 7.167], [6.19, 5.307, 0.017], [2.389, 4.062, 2.225], [4.385, 2.474, 4.376], [7.814, 2.366, 10.667], [4.468, 3.315, 0.102], [1.832, 3.743, 8.901], [10.045, 10.625, 10.882], [7.994, 6.905, 7.695], [0.714, 5.252, 6.198], [10.525, 10.054, 4.786], [10.262, 5.952, 1.573], [3.519, 5.027, 4.411], [6.769, 10.088, 8.882], [1.806, 2.966, 4.544], [5.279, 7.849, 2.074], [8.073, 7.325, 1.317], [7.541, 9.648, 0.196], [4.954, 5.742, 8.958], [0.348, 7.686, 5.033], [7.196, 9.382, 2.816], [6.977, 1.691, 7.715], [6.102, 0.23, 5.776], [0.846, 0.633, 9.274], [1.95, 7.535, 7.104], [3.093, 8.995, 1.089], [2.501, 10.034, 8.278], [7.531, 2.377, 5.035], [10.165, 7.833, 11.042], [10.656, 7.091, 7.544], [10.58, 2.342, 7.896], [8.143, 1.114, 1.851], [9.058, 3.567, 1.553], [8.665, 0.297, 6.286]], "Si": [[0.716, 9.262, 4.69], [8.158, 8.973, 1.537], [5.487, 4.14, 0.933], [3.89, 7.599, 1.358], [0.523, 1.278, 7.781], [3.804, 10.418, 0.545], [1.309, 3.042, 2.985], [7.904, 5.47, 6.805], [0.607, 6.788, 6.444], [2.672, 9.01, 6.999], [10.488, 4.288, 1.464], [3.383, 5.193, 2.789], [2.819, 2.961, 7.936], [9.215, 6.581, 0.385], [10.164, 0.187, 5.653], [9.259, 7.947, 7.58], [6.426, 9.356, 10.26], [1.647, 10.487, 9.584], [10.323, 9.23, 10.197], [7.285, 1.276, 6.183], [3.304, 3.45, 5.017], [7.943, 2.479, 1.03], [5.368, 6.404, 10.32], [5.815, 8.628, 3.421]], "Sr": [[2.95, 0.151, 3.779], [6.177, 0.781, 3.257], [8.956, 7.628, 4.151], [10.673, 4.522, 9.087], [10.152, 3.59, 5.617], [4.897, 0.257, 8.03], [2.295, 2.563, 11.059], [8.727, 0.679, 9.138], [6.58, 9.167, 6.437], [0.691, 8.033, 1.532], [4.247, 6.196, 6.802], [10.377, 0.329, 2.275], [6.562, 4.399, 4.229], [6.409, 3.668, 8.974]]}}, "run_times": ["melt and quench on the learned potential PET-MAD-S 1.6 (with VASP's single points, to correct its pressure), 6 runs (100 atoms): 5,838 to 7,046 s each on 4 vCPUs (AMD EPYC).", "r²SCAN+rVV10 relaxation in VASP, 6 runs (100 atoms): 543 to 1,785 s each on 16 vCPUs (AMD EPYC, Intel Xeon).", "r²SCAN response to a field in VASP, 4 runs (100 atoms): 1,488 to 2,584 s each on 16 vCPUs (AMD EPYC).", "r²SCAN+rVV10 force constants in VASP, 4 runs (100 atoms): 424 to 772 s each on 16 vCPUs (AMD EPYC, Intel Xeon).", "r²SCAN+rVV10 elastic constants in VASP, 6 runs (100 atoms): 705 to 1,456 s each on 16 vCPUs (AMD EPYC, Intel Xeon).", "HSE06 levels in VASP, 4 runs (100 atoms): 185 to 322 s each on 16 vCPUs (AMD EPYC, Intel Xeon).", "r²SCAN optical spectrum in VASP, 4 runs (100 atoms): 550 to 1,134 s each on 16 vCPUs (AMD EPYC).", "r²SCAN response to a field in VASP (again, by damped steps, as the Born charges had missed their sum rule) (100 atoms): 1,092 s on 16 vCPUs (Intel Xeon)."]}